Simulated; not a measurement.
{"formula": "CeNbO4I", "space_group": "C2/m", "property": "orbital make-up of the electronic states", "method": {"name": "r²SCAN, with Löwdin's projections of the states", "program": "our DFT code", "known_error": "In our tests on 61 crystals, our DFT code and VASP agreed within 0.05 eV on a centre and 1 point on a share nine times in ten, but another choice of orbitals often changes a share by 10 to 60% of itself, and typically moves a centre by 0.1 eV, or by 0.3 for an early metal's d and 0.7 for a metal's p."}, "notes": ["Our DFT code projects the states on free atoms' orbitals, made orthogonal by Löwdin's method, and our own script averages over energy, so counts and shares are approximate.", "A shell's centre is the mean energy of the middle 80% of its filled states, over all its element's atoms, and its marks are the means around their 10% and 90% points. Its count includes its share of the bonds, so a formally empty shell has one too.", "What a shell has below the lowest energy that is counted, as in the 2s bands of N, O and F, is left out, so its count can be short.", "Energies are from the Fermi level, and states are counted down to −12 eV. A shell may have gaps between its marks, so its centre is a mean and needn't be a level. Weight in a distant band can pull a mark far out, and the centre too.", "Densities of states are of both spins, and are converged to about 5%, except beside narrow peaks and in dips. Those at the Fermi level are averaged over about 0.1 eV, so beside a steep edge they take in its tail.", "The rest of the states lies in shells that aren't named, such as most elements' outer s, or in no orbital, as between the atoms. Most metals' empty p shells aren't projected on, so their neighbours' counts and shares take in part of that weight.", "The d shell of Ce is wide enough to take in part of the neighbours' states, so its weight in the filled states and at the Fermi level can be too high.", "These states are calculated without spin–orbit coupling, which would split Ce 4f and I 5p.", "The remaining notes are on the crystal's structure and ground state.", "r²SCAN leaves the 4f electron of trivalent Ce at the Fermi level, which can make an insulator a metal. A partly filled 4f shell has several states in r²SCAN, and a calculation can end in one that is up to 0.1 eV per atom above the lowest.", "Without a U, r²SCAN can turn an insulating oxide or halide with moments into a metal.", "r²SCAN can give a metal moments that are too large, or that the real one lacks, and can choose the wrong order."], "caution": "The crystal's structure or ground state is in some doubt; see the notes after the results.", "values": {"filled_shells": {"Ce 5d": {"electrons_per_atom": 1.3, "centre_eV": -4.51, "lower_mark_eV": -5.8, "upper_mark_eV": -2.7}, "Ce 4f": {"electrons_per_atom": 1.0, "centre_eV": -1.8, "lower_mark_eV": -4.6, "upper_mark_eV": 0.0}, "Nb 4d": {"electrons_per_atom": 2.6, "centre_eV": -5.06, "lower_mark_eV": -5.9, "upper_mark_eV": -3.8}, "O 2p": {"electrons_per_atom": 4.7, "centre_eV": -3.89, "lower_mark_eV": -5.6, "upper_mark_eV": -2.4}, "I 5p": {"electrons_per_atom": 5.1, "centre_eV": -2.11, "lower_mark_eV": -3.9, "upper_mark_eV": -1.1}}, "states_at_the_fermi_level_per_eV_per_atom": 0.65, "mean_states_per_eV_per_atom_in_ranges_from_the_fermi_level": {"−1.5 to 0 eV": 0.18, "−0.3 to 0 eV": 0.23, "0 to 0.3 eV": 0.33, "0 to 1.5 eV": 1.33}, "shares_at_the_fermi_level_percent": {"Ce 4f": 89, "I 5p": 7, "O 2p": 2, "Nb 4d": 1, "the rest": 1}, "states_at_the_fermi_level_per_eV_per_atom_of_its_element": {"Ce 5d": 0.017, "Ce 4f": 4.07, "Nb 4d": 0.04, "O 2p": 0.025, "I 5p": 0.32}}, "structure": {"cell": {"a": 11.987, "b": 7.085, "c": 6.79, "beta": 108.77}, "sites": [["Ce", "4i", 0.2357, 0, 0.3573], ["Nb", "4i", 0.1192, 0, 0.7311], ["O", "4i", 0.046, 0, 0.3481], ["O", "4i", 0.1692, 0, 0.0153], ["O", "8j", 0.2009, 0.1959, 0.6514], ["I", "4i", 0.4985, 0, 0.7552]], "relaxed_in": "r²SCAN", "starting_structure": "a calculated one from the Alexandria database"}, "ground_state": {"method": "r²SCAN", "program": "our DFT code", "energy_above_hull_meV_per_atom": 81, "magnetic_order": "ferromagnetic", "kind_of_order_is_decided_in_this_method": false}, "notes_on_the_results": {"notes": ["Within 1.5 eV of the Fermi level the density of states, per eV and atom and averaged over about 0.1 eV, is highest (3.78) at +1.00 eV. It stays above half of that from +0.73 to +1.13 eV. Within 1.5 eV of the Fermi level it is lowest (0.043) at −0.70 eV.", "The remaining notes are on the crystal's structure and ground state.", "The magnetic order is undecided, since the lowest states are too close to rank with confidence."]}, "run_times": {"this_property": ["Our DFT code, r²SCAN single point with density of states, 2 runs (14 atoms, 1,210-point k-mesh for the density of states, spin-polarised): 3.3 min (6×6×6 k-mesh) and 5.3 min (9×9×9 k-mesh) on 16 vCPUs (Intel Xeon)."]}}